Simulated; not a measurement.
{"series": "Cu(CH3C(O)CHC(CH2)O)(acac)* (acac is acetylacetonate, C5H7O2), on the clean faces of conductors", "what_changes": "the face", "about": "These values are gathered from the members' own records, and the series may have further members that aren't given here. A pair of members is compared in the methods that have both. The methods disagree on it if two put it in opposite orders, each by more than any stated margin, and it's otherwise too close to tell if one is within that margin. Signs are counted likewise. A percentage is null where the mean size is within the margin. Agreement between methods doesn't show that they're right.", "quantities": [{"quantity": "the energy of Cu(solid) + 10 CH4(g) + 4 H2O(g) → Cu(CH3C(O)CHC(CH2)O)(acac)* + 17.5 H2(g), in eV", "methods_and_checks": ["Plane-wave PAW DFT. rev-vdW-DF2 made the structures and vibrations, from starts that learned potentials proposed, and r²SCAN+rVV10, optB88-vdW and RPBE are single points on those structures. optB88-vdW is close kin to rev-vdW-DF2, so their agreement shows little, and RPBE has no dispersion, so it binds large fragments too weakly. A star marks what is adsorbed. Each fragment is alone in its cell on a clean face, where a film that grows is crowded and rough. Energies are electronic, with no zero-point energy unless they say so. Against 9 binding energies of H, O and small molecules on Ru, Rh and Ir, derived from measurements, the mean absolute error was 0.33 eV (29% of the mean size) in rev-vdW-DF2, 0.49 (43%) in r²SCAN+rVV10, 0.33 (29%) in optB88-vdW and 0.29 (25%) in RPBE. In rev-vdW-DF2, all of them were too strong. RPBE's error is mostly that of NH₃ and two alkanes, which it binds too weakly or not at all. In rev-vdW-DF2, 7 differences between them of over 0.2 eV (0.61 on average) were 25% off, and 100% had the right sign. So rev-vdW-DF2 missed our pass mark (0.2 eV and 25%, with differences under 50% off and 85% right in sign). Trends between faces are barely tested. No measured case had a halogen, a precursor or a large ligand, or was on Mo or a compound. In all 26 whole reactions that were checked against tabulated enthalpies (of metal halides, carbonyls and RuO₄), all four methods put the way from the gaseous precursor to the film too far uphill, by a mean 1.6 to 1.9 eV a molecule (47% to 57% of the mean size). Their spread doesn't show this error, and how it's shared among the steps is unknown."], "members": [{"member": "Cu(111)", "rev-vdW-DF2": 10.68, "r²SCAN+rVV10": 11.3, "optB88-vdW": 10.15, "RPBE": 15.04}, {"member": "η₂-CuAl(001)", "rev-vdW-DF2": 6.91, "r²SCAN+rVV10": 7.97, "optB88-vdW": 6.22, "RPBE": 10.88}, {"member": "θ-CuAl₂(001)", "note": "It moves an atom of the slab by 0.79 Å, so it doesn't simply lie on the face as that was cut. It is 0.44 eV higher in rev-vdW-DF2 in the lowest pose found with no bond past the usual limit.", "rev-vdW-DF2": 6.8, "r²SCAN+rVV10": 8.07, "optB88-vdW": 6.05, "RPBE": 10.86}, {"member": "θ-CuAl₂(101)", "note": "In DFT 1 of its 6 starts didn't stay whole, and the lowest of those became Cu* + acac* + CH3C(O)CHC(CH2)O*, so this minimum may be a high and short-lived one, whose energy is no guide to how strongly the face binds it.", "rev-vdW-DF2": 7.87, "r²SCAN+rVV10": 8.9, "optB88-vdW": 7.29, "RPBE": 11.94}], "agreement": {"margin": 0.05, "all methods but RPBE": {"on_each_member's_sign": {"agree": 4, "disagree": 0}, "on_each_pair's_order": {"agree": 5, "disagree": 1}}, "all methods": {"on_each_member's_sign": {"agree": 4, "disagree": 0}, "on_each_pair's_order": {"agree": 5, "disagree": 1}}, "r²SCAN+rVV10 against rev-vdW-DF2": {"on_each_member's_sign": {"agree": 4, "disagree": 0}, "on_each_pair's_order": {"agree": 5, "disagree": 1}, "mean_difference": 0.995, "mean_absolute_difference_as_percent_of_the_mean_size": 12.3, "mean_absolute_difference_in_changes_between_members_as_percent_of_their_mean_size": 15.7}, "optB88-vdW against rev-vdW-DF2": {"on_each_member's_sign": {"agree": 4, "disagree": 0}, "on_each_pair's_order": {"agree": 6, "disagree": 0}, "mean_difference": -0.637, "mean_absolute_difference_as_percent_of_the_mean_size": 7.9, "mean_absolute_difference_in_changes_between_members_as_percent_of_their_mean_size": 6.1}, "RPBE against rev-vdW-DF2": {"on_each_member's_sign": {"agree": 4, "disagree": 0}, "on_each_pair's_order": {"agree": 5, "disagree": 0, "too_close_to_tell": 1}, "mean_difference": 4.12, "mean_absolute_difference_as_percent_of_the_mean_size": 51.0, "mean_absolute_difference_in_changes_between_members_as_percent_of_their_mean_size": 9.4}}}]}